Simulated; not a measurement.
{"title": "On LaF₃(0001), one La atom takes 1 acac in exchange for the surface's halide", "sort": "ligand exchange", "process": "A model of a step in thermal atomic layer etching. Materials and reagents are varied systematically, so this pair needn't be a known or workable etch.", "surface": "LaF₃(0001). The reacting atom is one of the top La atoms, chosen for its low coordination. It starts with 9 F as neighbours, of which no F is terminal.", "notation": "Each energy is that of its equation's right side less the left, so it's negative where energy is released. What isn't in square brackets is a gas. acac is acetylacetonate.", "series": [{"series": "On fluorides and fluorinated surfaces, a metal atom takes 1 acac in exchange for the surface's halide", "what_changes": "the surface", "here": "LaF₃(0001)"}, {"series": "On LaF₃(0001), one La atom takes 1 of an anionic ligand in exchange for the surface's halide", "what_changes": "the ligand", "here": "acac"}, {"series": "On LaF₃(0001), one La atom takes one acac after another", "what_changes": "their number", "here": 1}], "method": {"slab": "The slab was cut from the crystal, at r²SCAN+rVV10's lattice, as a stoichiometric and nonpolar one whose ending the learned potential PET-MAD chose. Both its sides were relaxed in r²SCAN+rVV10 before its lowest atoms were held. For this record DFT relaxed all but the 24 held atoms of the slab's 108 (La₂₇F₈₁), in a periodic cell of 12.39 by 12.39 Å at 60° (1.33 nm²) that is 30 Å high.", "dft": "Plane-wave PAW DFT in our DFT code, with a cutoff of 570 eV (around which the plane waves fade out), the Γ point alone, Gaussian smearing of 0.02 eV and a dipole correction. Each gas is one molecule in a box, at the same cutoff. Structures were converged on r²SCAN+rVV10's own forces, to 0.03 eV/Å unless a doubt says otherwise, by our optimiser, in which a learned potential only chooses the next point. Each energy is then a single point with a search for lower electronic states, magnetic ones included. The values in HSE06-D3(BJ), rev-vdW-DF2, RPBE and ωB97M-V are such single points on r²SCAN+rVV10's structures, and not those methods' own minima or saddles. RPBE has no dispersion term, so can put a state that dispersion binds, as it does a large adsorbed molecule, far too high.", "search": "Each changed surface was searched with the potential PET-MAD-S 1.6, learned from r²SCAN without spin, with D3(BJ) added, in 144 to 480 relaxations from random starts, short hot dynamics, ligands placed anew and hops of anions. Only forms in which every ligand is whole and bonded to the reacting atom, and no other metal atom has moved by over 1.6 Å, were counted. Those counts include a deeper search, from new starts and with more moves of anions, for the surface without its La atom and 3 F. The vacancy was also searched without the limit on moves, which gained 0.1 eV at most. Molecules' shapes and spins were searched with the learned potential OrbMol-v2. DFT relaxed the lowest one or few of each, and its own lowest is given. A lower form may exist.", "crystal": "The bulk crystal is LaF₃ in the space group P-3c1, relaxed in r²SCAN+rVV10, with a 4×4×3 mesh of k-points."}, "known_errors": ["This sort missed our check against the temperatures at which chlorosilanes and TiCl₄ begin to etch fluoride powders, which tests only an order. Over 17 cases, the energy of an atom's whole removal from one flat face in r²SCAN+rVV10 put 28 of 38 like pairs (74%) in the measured order, where the mark was 75% and chance gives 50%. Those cases rest on seven slabs, and no other ligand or sort of surface was tested.", "A search with twice the effort and another seed led DFT to a form of one of the changed surfaces over 0.1 eV lower in 11 of 46 repeated cases (by up to 1.33 eV). Those repeats were made without any deeper search. On halides, slabs with 1.5 to 2.1 times the atoms changed 12 cases' energies by 0.076 eV on average (2.1% of their mean size), and by at most 0.22. VASP, on the same structures and where it found the same total moments, changed 26 cases' energies by 0.035 eV on average (1.3% of their mean size), and by at most 0.18. A finer k-mesh changed 24 cases' energies by 0.007 eV on average (0.2% of their mean size), and by at most 0.08.", "With two or more ligands on the atom, one search alone can miss a far lower form. ", "Molecules and crystals passed our check of the changes between like cases, against measured or tabulated enthalpies, which include the vibrations that these energies lack. r²SCAN+rVV10's mean errors, with their shares of the enthalpies' mean size, were 0.17 eV (5%) for 19 sublimations of halides, 0.10 eV (9%) for 13 gaseous dimers and adducts, 0.31 eV (33%) for 9 gas reactions that each exchange two to four F for Cl (half of it from InF₃ alone) and 0.33 eV (35%) for 4 reactions that form gaseous acetylacetonates. In the first two groups its values mostly lie above the enthalpies. On r²SCAN+rVV10's structures the four shares were 4, 8, 50 and 52% in HSE06-D3(BJ); 11, 10, 39 and 46% in rev-vdW-DF2; 43, 42, 41 and 53% in RPBE; 4, 5, 35 and 24% in ωB97M-V.", "Energies are electronic ones, extrapolated to no smearing, with no zero-point, thermal or entropy terms and no spin–orbit coupling. They hold for this slab and coverage, and the slab's size wasn't varied for this case.", "These are differences between minima. No barrier was calculated, nor any decomposition of the ligands, and each gas is the one written molecule, though some would condense or form larger ones."], "values": [{"quantity": "energy to take up the last ligand from its acid", "definition": "[the starting surface] + Hacac → [the surface with 1 acac on its La atom and 1 F fewer] + HF", "eV": {"r²SCAN+rVV10": -0.02, "HSE06-D3(BJ)": -0.16, "rev-vdW-DF2": 0.06, "RPBE": 0.73, "ωB97M-V": -0.13}, "agreement": "The 4 methods with dispersion disagree on the sign, and span 0.22 eV."}, {"quantity": "energy for the atom to leave with its ligands", "definition": "[the surface with 1 acac on its La atom and 1 F fewer] → [the surface without its La atom and 3 F] + LaF₂(acac)", "eV": {"r²SCAN+rVV10": 5.92, "HSE06-D3(BJ)": 5.54, "rev-vdW-DF2": 4.91, "RPBE": 2.07, "ωB97M-V": 6.09}, "agreement": "The 4 methods with dispersion agree on the sign, and span 1.18 eV, or 20% of r²SCAN+rVV10's value. RPBE, without dispersion, has the same sign as r²SCAN+rVV10."}, {"quantity": "energy for the atom to leave as its plain halide", "definition": "[the starting surface] → [the surface without its La atom and 3 F] + LaF₃", "eV": {"r²SCAN+rVV10": 6.3, "HSE06-D3(BJ)": 5.88, "rev-vdW-DF2": 5.32, "RPBE": 3.04, "ωB97M-V": 6.5}, "agreement": "The 4 methods with dispersion agree on the sign, and span 1.18 eV, or 19% of r²SCAN+rVV10's value. RPBE, without dispersion, has the same sign as r²SCAN+rVV10."}, {"quantity": "energy of the whole removal from this site", "definition": "[the starting surface] + Hacac → [the surface without its La atom and 3 F] + LaF₂(acac) + HF", "eV": {"r²SCAN+rVV10": 5.9, "HSE06-D3(BJ)": 5.38, "rev-vdW-DF2": 4.97, "RPBE": 2.81, "ωB97M-V": 5.96}, "agreement": "The 4 methods with dispersion agree on the sign, and span 0.99 eV, or 17% of r²SCAN+rVV10's value. RPBE, without dispersion, has the same sign as r²SCAN+rVV10."}, {"quantity": "energy of the whole removal from the bulk crystal", "definition": "[one La atom's share of the bulk crystal] + Hacac → LaF₂(acac) + HF", "eV": {"r²SCAN+rVV10": 4.16, "HSE06-D3(BJ)": 3.92, "rev-vdW-DF2": 3.58, "RPBE": 2.15, "ωB97M-V": 4.19}, "agreement": "The 4 methods with dispersion agree on the sign, and span 0.61 eV, or 15% of r²SCAN+rVV10's value. RPBE, without dispersion, has the same sign as r²SCAN+rVV10."}, {"quantity": "energy to take up the last ligand from another reagent", "definition": "[the starting surface] + Sn(acac)₂ → [the surface with 1 acac on its La atom and 1 F fewer] + SnF(acac)", "eV": {"r²SCAN+rVV10": -0.25, "HSE06-D3(BJ)": -0.38, "rev-vdW-DF2": -0.2, "RPBE": 0.17, "ωB97M-V": -0.28}, "agreement": "The 4 methods with dispersion agree on the sign, and span 0.18 eV, or 72% of r²SCAN+rVV10's value. RPBE, without dispersion, has the opposite sign to r²SCAN+rVV10."}, {"quantity": "energy of the whole removal from this site by that reagent", "definition": "[the starting surface] + Sn(acac)₂ → [the surface without its La atom and 3 F] + LaF₂(acac) + SnF(acac)", "eV": {"r²SCAN+rVV10": 5.67, "HSE06-D3(BJ)": 5.15, "rev-vdW-DF2": 4.71, "RPBE": 2.24, "ωB97M-V": 5.82}, "agreement": "The 4 methods with dispersion agree on the sign, and span 1.11 eV, or 20% of r²SCAN+rVV10's value. RPBE, without dispersion, has the same sign as r²SCAN+rVV10."}], "states": {"about": "All of these are r²SCAN+rVV10's, unless a key names another method. An atom's number is its place in the cell, and a bonded neighbour is any atom within about 1.3 times the sum of the covalent radii. A slab's gap and edges are those of the whole thin slab at its k-points, surface states and underside included, so they aren't the material's own. Where a molecule has no bound empty level, its LUMO is a state of its box. The dipole is the whole cell's, and is positive where its positive end is on top. Numbers differ from state to state. Positions are those of the reacting atom, its ligands and their bonded neighbours, or of the atoms around a vacancy, with the vacuum along +z.", "each": [{"state": "the starting surface", "formula": "La₂₇F₈₁", "bonded_neighbours_Å": {"La27": "9 F at 2.37 to 2.97"}, "bonds_that_tie_it_to_the_surface_Å": {"La27": [2.37, 2.41, 2.42, 2.43, 2.48, 2.49, 2.51, 2.59, 2.97]}, "bader_charges_e": {"La27": 2.39}, "gap_eV": {"r²SCAN+rVV10": 6.93, "HSE06-D3(BJ)": 9.03}, "band_edges_from_the_vacuum_eV": {"r²SCAN+rVV10": {"highest_filled": -8.97, "lowest_empty": -2.04}, "HSE06-D3(BJ)": {"highest_filled": -10.04, "lowest_empty": -1.01}}, "dipole_e_Å": 0.01, "positions_Å": "La27 4.07 2.27 14.47; F65 6.55 1.16 13.26; F75 4.26 2.13 12.07; F83 3.93 4.47 13.26; F84 1.91 1.52 13.26; F85 4.13 0.00 13.67; F86 2.06 3.58 15.10; F87 6.19 3.58 14.66; F98 5.65 0.96 15.67; F99 2.54 0.83 15.67"}, {"state": "the surface with 1 acac on its La atom and 1 F fewer", "formula": "La₂₇C₅H₇O₂F₈₀", "other_starts_relaxed_by_dft_lie_higher_by_eV": [0.0, 0.15, 0.21], "bonded_neighbours_Å": {"La27": "8 F at 2.39 to 2.81, O108 2.53"}, "bonds_that_tie_it_to_the_surface_Å": {"La27": [2.39, 2.39, 2.45, 2.45, 2.48, 2.52, 2.57, 2.81]}, "ligands'_bonds_to_metal_atoms_Å": ["acac: O108–La7 2.61, O108–La27 2.53, O114–La7 2.39"], "rise_from_its_starting_place_Å": -0.05, "bader_charges_e": {"La27": 2.37, "O108": -1.28, "O114": -1.24, "sum over the ligands": -0.72}, "gap_eV": {"r²SCAN+rVV10": 3.76, "HSE06-D3(BJ)": 4.62}, "band_edges_from_the_vacuum_eV": {"r²SCAN+rVV10": {"highest_filled": -5.96, "lowest_empty": -2.2}, "HSE06-D3(BJ)": {"highest_filled": -6.41, "lowest_empty": -1.8}}, "dipole_e_Å": 0.46, "positions_Å": "La7 6.14 -1.15 14.60; La27 4.05 2.29 14.42; F65 6.45 1.23 13.40; F75 4.23 2.09 12.05; F83 3.98 4.47 13.25; F84 1.91 1.50 13.26; F85 4.15 -0.01 13.78; F86 2.08 3.59 15.08; F87 6.19 3.58 14.76; F98 2.52 0.87 15.69; O108 5.54 0.97 15.99; C109 5.47 1.20 17.26; C110 4.76 2.47 17.65; C111 5.98 0.38 18.25; C112 6.54 -0.90 18.04; C113 7.05 -1.68 19.22; O114 6.63 -1.46 16.92; H115 3.69 2.35 17.42; H116 5.14 3.33 17.09; H117 4.84 2.68 18.71; H118 5.90 0.73 19.27; H119 8.04 -2.07 18.99; H120 6.39 -2.54 19.37; H121 7.08 -1.09 20.14"}, {"state": "Hacac", "formula": "C₅H₈O₂", "bonded_neighbours_Å": {"H1": "O8 1.03"}, "bader_charges_e": {"H1": 0.65, "O8": -1.2}}, {"state": "HF", "formula": "HF", "bonded_neighbours_Å": {"H1": "F2 0.92"}, "bader_charges_e": {"H1": 0.72, "F2": -0.72}}, {"state": "the surface without its La atom and 3 F", "formula": "La₂₆F₇₈", "other_starts_relaxed_by_dft_lie_higher_by_eV": [0.05, 0.15], "bonded_neighbours_Å": {"F82": "La15 2.37, La26 2.47, La14 2.67", "F73": "La25 2.37, La26 2.58, La24 2.66", "F81": "La5 2.45, La24 2.46, La22 2.61", "F94": "La7 2.43, La19 2.55, La25 2.61", "F84": "La19 2.33, La22 2.37", "F83": "La7 2.31, La14 2.42", "F95": "La14 2.32, La15 2.37", "La15": "8 F at 2.37 to 2.96"}, "gap_eV": {"r²SCAN+rVV10": 6.39, "HSE06-D3(BJ)": 8.53}, "dipole_e_Å": 0.2, "positions_Å": "La15 0.14 2.26 14.46; F73 4.30 2.24 11.92; F81 4.04 4.77 13.41; F82 2.01 1.29 13.35; F83 4.10 -0.75 15.29; F84 -5.83 3.83 15.07; F94 6.53 1.07 13.49; F95 1.17 0.60 15.81"}, {"state": "LaF₂(acac)", "formula": "LaC₅H₇O₂F₂", "bonded_neighbours_Å": {"La1": "F3 2.12, F2 2.12, O10 2.37, O4 2.37"}, "bader_charges_e": {"La1": 2.26, "F2": -0.76, "F3": -0.76, "O4": -1.27, "O10": -1.27}, "homo_lumo_gap_eV": {"r²SCAN+rVV10": 3.66, "HSE06-D3(BJ)": 4.48}, "positions_Å": "La1 7.97 10.91 8.53; F2 6.38 10.74 7.14; F3 8.12 12.71 9.65; O4 8.41 8.93 9.77; C5 9.34 8.06 9.81; C6 9.15 6.95 10.80; C7 10.49 8.08 9.01; C8 10.79 9.06 8.05; C9 12.07 8.95 7.27; O10 10.05 10.05 7.77; H11 9.05 7.38 11.80; H12 8.22 6.43 10.58; H13 9.97 6.23 10.80; H14 11.20 7.28 9.15; H15 11.83 8.91 6.20; H16 12.66 9.85 7.43; H17 12.66 8.08 7.54"}, {"state": "LaF₃", "formula": "LaF₃", "bonded_neighbours_Å": {"La1": "F2 2.10, F3 2.10, F4 2.10"}, "bader_charges_e": {"La1": 2.24, "F4": -0.75}}, {"state": "Sn(acac)₂", "formula": "SnC₁₀H₁₄O₄", "bonded_neighbours_Å": {"Sn1": "O8 2.15, O22 2.15, O2 2.26, O16 2.26"}, "bader_charges_e": {"Sn1": 1.45, "O22": -1.25}}, {"state": "SnF(acac)", "formula": "SnC₅H₇O₂F", "bonded_neighbours_Å": {"Sn1": "F2 1.96, O9 2.13, O3 2.13"}, "bader_charges_e": {"Sn1": 1.44, "F2": -0.76, "O9": -1.25}}]}, "run_times": ["r²SCAN+rVV10 relaxation in our DFT code, with the learned potential PET-MAD choosing the steps, 11 runs (104 to 121 atoms): 36 to 167 s each on 16 vCPUs (AMD EPYC).", "r²SCAN+rVV10 single point in our DFT code, with a search for lower electronic states, 11 runs (104 to 121 atoms): 54 to 152 s each on 16 vCPUs (AMD EPYC).", "search for low forms with the learned potential PET-MAD and D3(BJ), 5 runs (104 to 121 atoms): 1,548 to 3,701 s each on 16 vCPUs (AMD EPYC, Intel Xeon).", "search for low forms with the learned potential PET-MAD and D3(BJ) (108 atoms): 1,878 s on 32 vCPUs (AMD EPYC).", "rev-vdW-DF2 single point in our DFT code, with a search for lower electronic states, 4 runs (104 to 121 atoms): 42 to 100 s each on 16 vCPUs (AMD EPYC).", "RPBE single point in our DFT code, with a search for lower electronic states, 4 runs (104 to 121 atoms): 34 to 112 s each on 16 vCPUs (AMD EPYC).", "HSE06-D3(BJ) single point in our DFT code, with a search for lower electronic states, 2 runs (104 to 108 atoms): 15 to 16 s each on one H100.", "ωB97M-V single point in our DFT code, with a search for lower electronic states, 4 runs (104 to 121 atoms): 33 to 42 s each on one H200.", "HSE06-D3(BJ) single point in our DFT code, with a search for lower electronic states, 2 runs (104 to 121 atoms): 16 to 29 s each on one H200.", "search for a molecule's low forms with the learned potential OrbMol-v2, 6 runs (2 to 29 atoms): 16 to 932 s each on 8 vCPUs (AMD EPYC).", "r²SCAN+rVV10 relaxation of a molecule in our DFT code, with the learned potential OrbMol-v2 choosing the steps, 6 runs (2 to 29 atoms): 12 to 823 s each on 16 vCPUs (AMD EPYC).", "r²SCAN+rVV10 single point of a molecule in our DFT code, with a search for lower electronic states, 4 runs (2 to 16 atoms): 30 to 53 s each on 8 vCPUs (AMD EPYC).", "rev-vdW-DF2 single point of a molecule in our DFT code, with a search for lower electronic states, 4 runs (2 to 16 atoms): 18 to 34 s each on 8 vCPUs (AMD EPYC).", "RPBE single point of a molecule in our DFT code, with a search for lower electronic states, 4 runs (2 to 16 atoms): 9 to 20 s each on 8 vCPUs (AMD EPYC).", "HSE06-D3(BJ) single point of a molecule in our DFT code, with a search for lower electronic states, 4 runs (15 to 29 atoms): 13 to 21 s each on one H200.", "ωB97M-V single point of a molecule in our DFT code, with a search for lower electronic states, 4 runs (15 to 29 atoms): 21 to 29 s each on one H200.", "HSE06-D3(BJ) single point of a molecule in our DFT code, with a search for lower electronic states, 2 runs (2 to 4 atoms): 19 to 27 s each on 8 vCPUs (AMD EPYC).", "ωB97M-V single point of a molecule in our DFT code, with a search for lower electronic states, 2 runs (2 to 4 atoms): 66 to 84 s each on 8 vCPUs (AMD EPYC).", "r²SCAN+rVV10 single point of a molecule in our DFT code, with a search for lower electronic states, 2 runs (17 to 29 atoms): 47 to 59 s each on 16 vCPUs (AMD EPYC).", "rev-vdW-DF2 single point of a molecule in our DFT code, with a search for lower electronic states, 2 runs (17 to 29 atoms): 32 to 59 s each on 16 vCPUs (AMD EPYC).", "RPBE single point of a molecule in our DFT code, with a search for lower electronic states, 2 runs (17 to 29 atoms): 17 to 32 s each on 16 vCPUs (AMD EPYC).", "r²SCAN+rVV10 single point of the bulk crystal in our DFT code, with a search for lower electronic states (24 atoms): 11 s on 16 vCPUs (AMD EPYC).", "rev-vdW-DF2 single point of the bulk crystal in our DFT code, with a search for lower electronic states (24 atoms): 9 s on 16 vCPUs (AMD EPYC).", "RPBE single point of the bulk crystal in our DFT code, with a search for lower electronic states (24 atoms): 9 s on 16 vCPUs (AMD EPYC).", "HSE06-D3(BJ) single point of the bulk crystal in our DFT code, with a search for lower electronic states (24 atoms): 364 s on 16 vCPUs (AMD EPYC).", "ωB97M-V single point of the bulk crystal in our DFT code, with a search for lower electronic states (24 atoms): 36 s on one H200."]}